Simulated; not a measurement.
{"formula": "Sr2MnTaO6", "space_group": "C2/m", "property": "Bader charges", "method": {"name": "r²SCAN+U (U = 1.7 eV on Mn), with Bader's analysis of the density", "program": "our DFT code", "known_error": "In our tests on over 100 crystals, our DFT code's and VASP's mean charges of an element differed by 0.01 e in the median, and by about 0.3 e at most, in perchlorates, where our DFT code's match a calculation with all the electrons."}, "notes": ["A Bader charge is not an oxidation state: in a salt it's usually smaller, and in an alloy it also counts how the atoms share the space.", "Our own script averages the atoms' charges, and gives any maximum of the density on a bond between two like atoms of a non-metal or metalloid to those atoms.", "The values leave out spin–orbit coupling.", "The remaining notes are on the crystal's structure and ground state.", "In our tests on oxides, the gap in r²SCAN with a U missed measured ones by 0.5 eV on average, and was about as often too wide as too narrow.", "r²SCAN+U can choose the wrong magnetic order, or give one to a crystal that really has none."], "structure": {"cell": {"a": 9.771, "b": 5.587, "c": 9.737, "beta": 109.57}, "sites": [["Sr", "4i", 0.1171, 0, 0.3703], ["Sr", "4i", 0.3656, 0, 0.1171], ["Mn", "2a", 0, 0, 0], ["Mn", "2d", 0, 0.5, 0.5], ["Ta", "4i", 0.2579, 0, 0.7452], ["O", "4i", 0.124, 0, 0.8518], ["O", "4i", 0.4175, 0, 0.6521], ["O", "8j", 0.1255, 0.2456, 0.1173], ["O", "8j", 0.1509, 0.2442, 0.6101]], "relaxed_in": "r²SCAN+U (U = 1.7 eV on Mn)", "starting_structure": "a calculated one from the Materials Project"}, "values": {"mean_charges_e": {"Sr": 1.63, "Mn": 1.87, "Ta": 2.96, "O": -1.35}, "mean_basin_volumes_Å3": {"Sr": 15.8, "Mn": 7.6, "Ta": 8.8, "O": 12.9}}, "ground_state": {"method": "r²SCAN+U", "program": "our DFT code", "energy_above_hull_meV_per_atom": 0, "magnetic_order": "antiferromagnetic"}, "run_times": {"this_property": ["Our DFT code, r²SCAN+U single point with Bader charges (40 atoms, 96 k-points, spin-polarised): 2.7 min on 16 vCPUs (AMD EPYC)."]}}